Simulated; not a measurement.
{"material": "amorphous Zn₆₄In₂₂Zr₁₄ oxide", "family": "amorphous oxide semiconductors", "design": {"base": "Zn", "second": "Zr", "second_percent": 14, "third": "In", "third_percent": 22, "fourth": null, "fourth_percent": 0}, "nominal_atomic_percent": {"In": 9.78, "O": 55.56, "Zn": 28.44, "Zr": 6.22}, "method": "One cell of this glass, which learned potentials quenched from the melt and DFT then relaxed. One cell's values scatter about the glass's. Springs kept the hot anions from pairing. So fast a quench leaves more disorder than a real glass has, and the composition may really crystallise or unmix. VASP then calculated the cells in r²SCAN+rVV10 at one k-point, without spin. A learned potential proposes how the ions follow a strain or a field, and directions in which it slides are pinned. That can leave one cell's modulus a fifth too high. The moduli are Voigt's averages, an upper bound. Neighbours are counted within 1.32 times the cation's usual distance to its three nearest anions, and their means are over the cations. The mean bond length averages each kind of bond's median. The formation energy is from the elements' crystals and molecules, with no correction. The electrons' responses are plain r²SCAN's. The spectrum is of independent electrons on a finer mesh, with the empty bands raised by HSE06's shift. Tauc's line is fitted where α is 30,000 to 200,000 per cm, and no gap is given where it ends well below the cells' lowest transitions. The index is at 633 nm, from ε∞ in a finite field, with that spectrum's dispersion.", "check_against_measurements": {"summary": "Against measurements on dense films and bulk glasses of oxides and oxynitrides, this method's mean error, and its root-mean-square error in a change, were: density 1% low and 5% (45 cases); Young's modulus 18% low and 21% (29 cases); index 1% high and 3% (34 cases); dielectric constant κ 3% low and 37% (76 cases); Tauc gap 13% low and 23% (31 cases, and 1 with no value). Over amorphous materials of all sorts, they were 1% high and 2% for 50 bond lengths, and 1% high and 13% for 53 coordination numbers. No formation energy or thermal conductivity was compared.", "properties": {"density": {"bar": "met", "least_change_taken_as_resolved": "12%"}, "Young's modulus": {"bar": "missed, with an error in a change of 21% (23% among films), against a bar of 11% and 64% for predicting no change", "least_change_taken_as_resolved": "26%"}, "refractive index": {"bar": "missed, with an error in a change of 4.1% among films, against a bar of 3.5% and 19% for predicting no change", "least_change_taken_as_resolved": "7%"}, "dielectric constant κ": {"bar": "missed, with an error in a change of 37% (45% among films), against a bar of 15% and 90% for predicting no change", "least_change_taken_as_resolved": "57%"}, "mean bond length": {"bar": "missed, with an error in a change of 2.7% among films, against a bar of 2% and 22% for predicting no change", "least_change_taken_as_resolved": "4%"}, "mean coordination number": {"bar": "missed, with an error in a change of 13% (15% among films), against a bar of 10% and 69% for predicting no change", "least_change_taken_as_resolved": "17%"}}}, "atoms_in_the_cell": {"In": 10, "O": 56, "Zn": 29, "Zr": 6}, "density_g_per_cm3": 6.069, "youngs_modulus_gpa": 110.526, "mean_coordination": 4.911, "mean_bond_length_angstrom": 2.058, "formation_energy_ev_per_atom": -1.979, "bulk_modulus_gpa": 112.437, "shear_modulus_gpa": 41.359, "failures": [], "structure_from_the_learned_potential": {"cubic_cell_side_angstrom": 10.729, "positions_angstrom": {"In": [[7.39, 5.124, 10.079], [4.42, 8.664, 6.226], [10.438, 7.124, 0.191], [3.301, 0.714, 8.385], [9.504, 5.824, 3.865], [1.387, 6.044, 6.377], [5.215, 9.47, 9.99], [8.678, 2.838, 2.041], [7.443, 5.519, 6.303], [3.901, 4.109, 5.51]], "O": [[7.907, 8.958, 2.964], [6.979, 9.393, 0.563], [2.334, 2.955, 9.821], [3.534, 5.633, 0.619], [1.522, 8.083, 10.549], [4.465, 5.176, 3.613], [7.483, 1.453, 0.783], [6.848, 3.398, 3.121], [1.86, 3.377, 1.723], [6.83, 1.816, 6.067], [1.745, 1.622, 7.047], [10.423, 1.797, 1.216], [8.223, 9.321, 5.818], [10.436, 2.19, 9.165], [8.469, 7.141, 10.163], [2.449, 7.975, 2.877], [4.308, 2.165, 7.342], [9.394, 1.343, 6.547], [0.575, 7.368, 7.903], [1.506, 10.55, 9.236], [9.668, 7.05, 2.139], [5.777, 6.548, 9.378], [7.494, 6.394, 4.328], [8.815, 3.774, 0.148], [10.565, 7.127, 5.156], [0.757, 1.881, 4.21], [9.35, 9.906, 8.25], [4.527, 2.857, 1.219], [5.374, 0.306, 2.693], [0.351, 4.427, 7.288], [2.351, 0.061, 1.634], [2.691, 7.605, 5.675], [5.074, 8.411, 4.061], [6.702, 5.966, 1.341], [3.071, 10.272, 4.631], [5.816, 7.152, 6.706], [8.842, 4.211, 5.312], [5.699, 4.433, 6.554], [4.437, 0.686, 10.172], [0.586, 9.854, 6.43], [3.713, 9.24, 8.262], [7.188, 1.459, 8.724], [5.722, 3.77, 9.605], [8.447, 1.156, 3.477], [8.222, 4.407, 8.138], [6.813, 9.462, 8.646], [5.638, 10.296, 6.341], [0.159, 10.021, 3.682], [9.957, 9.384, 0.615], [4.358, 8.503, 0.934], [2.033, 4.917, 4.652], [8.649, 6.906, 7.392], [3.1, 5.012, 7.345], [10.098, 4.258, 2.677], [3.956, 2.302, 4.458], [0.234, 5.269, 10.145]], "Zn": [[5.231, 2.306, 2.933], [5.151, 6.721, 0.503], [4.819, 5.786, 7.849], [7.033, 7.617, 8.253], [9.935, 5.61, 8.447], [9.519, 3.297, 6.956], [3.26, 6.642, 4.02], [1.002, 3.67, 3.54], [9.879, 8.913, 2.6], [9.931, 0.674, 4.753], [5.888, 1.998, 10.501], [1.055, 9.988, 0.333], [6.352, 5.304, 3.14], [7.754, 2.699, 4.72], [8.493, 9.337, 9.97], [1.929, 3.439, 7.927], [7.749, 7.603, 1.415], [4.99, 1.223, 5.701], [3.914, 4.08, 10.196], [3.476, 4.358, 2.132], [2.668, 7.306, 1.072], [1.918, 8.536, 8.654], [6.132, 2.913, 7.775], [6.99, 8.316, 4.593], [8.585, 2.135, 9.807], [2.28, 1.244, 5.163], [1.477, 9.004, 4.767], [0.761, 0.864, 2.53], [3.089, 1.631, 0.772]], "Zr": [[3.872, 9.542, 2.883], [0.121, 0.602, 7.902], [9.862, 8.413, 6.649], [0.457, 3.385, 0.147], [7.255, 10.693, 2.159], [7.476, 0.112, 7.136]]}}, "structure_relaxed_by_dft": {"cubic_cell_side_angstrom": 10.708, "positions_angstrom": {"In": [[7.366, 5.113, 10.051], [4.378, 8.727, 6.225], [10.408, 7.127, 0.158], [3.256, 0.817, 8.46], [9.518, 5.798, 3.842], [1.401, 6.031, 6.325], [5.188, 9.455, 9.962], [8.659, 2.81, 2.025], [7.425, 5.508, 6.26], [3.875, 4.085, 5.505]], "O": [[7.867, 8.91, 2.967], [6.942, 9.353, 0.559], [2.34, 2.917, 9.789], [3.499, 5.618, 0.66], [1.512, 8.085, 10.532], [4.48, 5.155, 3.632], [7.476, 1.418, 0.781], [6.86, 3.376, 3.119], [1.863, 3.306, 1.721], [6.826, 1.852, 6.081], [1.736, 1.652, 7.043], [10.39, 1.76, 1.178], [8.281, 9.358, 5.761], [10.421, 2.214, 9.122], [8.446, 7.105, 10.095], [2.429, 7.961, 2.906], [4.328, 2.147, 7.336], [9.365, 1.34, 6.544], [0.586, 7.363, 7.885], [1.485, 10.545, 9.236], [9.643, 6.998, 2.102], [5.728, 6.574, 9.345], [7.502, 6.381, 4.299], [8.8, 3.767, 0.142], [10.578, 7.142, 5.11], [0.722, 1.813, 4.229], [9.339, 9.879, 8.24], [4.532, 2.88, 1.243], [5.356, 0.295, 2.7], [0.329, 4.458, 7.276], [2.336, 0.054, 1.663], [2.728, 7.563, 5.671], [5.025, 8.333, 4.0], [6.678, 5.939, 1.31], [3.091, 10.207, 4.664], [5.82, 7.2, 6.64], [8.854, 4.213, 5.291], [5.668, 4.457, 6.53], [4.416, 0.69, 10.216], [0.605, 9.851, 6.396], [3.708, 9.292, 8.245], [7.174, 1.446, 8.72], [5.714, 3.766, 9.605], [8.437, 1.125, 3.47], [8.171, 4.409, 8.107], [6.775, 9.463, 8.597], [5.721, 10.25, 6.174], [0.156, 9.959, 3.655], [9.905, 9.364, 0.622], [4.326, 8.498, 0.937], [2.012, 4.796, 4.682], [8.631, 6.905, 7.329], [3.087, 5.02, 7.344], [10.094, 4.219, 2.648], [3.936, 2.277, 4.454], [0.246, 5.261, 10.128]], "Zn": [[5.229, 2.3, 2.951], [5.112, 6.711, 0.507], [4.794, 5.836, 7.793], [7.027, 7.61, 8.231], [9.907, 5.636, 8.423], [9.504, 3.297, 6.95], [3.573, 6.799, 4.029], [0.985, 3.596, 3.564], [9.832, 8.849, 2.612], [9.888, 0.582, 4.767], [5.886, 1.988, 10.488], [1.022, 9.987, 0.343], [6.365, 5.277, 3.119], [7.785, 2.677, 4.717], [8.448, 9.354, 9.95], [1.897, 3.482, 7.922], [7.715, 7.579, 1.406], [4.995, 1.224, 5.695], [3.907, 4.066, 10.219], [3.431, 4.356, 2.189], [2.622, 7.288, 1.102], [1.925, 8.542, 8.643], [6.143, 2.944, 7.769], [6.946, 8.294, 4.627], [8.584, 2.111, 9.794], [2.264, 1.193, 5.176], [1.465, 8.897, 4.703], [0.702, 0.84, 2.534], [3.074, 1.657, 0.851]], "Zr": [[3.82, 9.563, 2.833], [0.127, 0.606, 7.873], [9.861, 8.407, 6.634], [0.45, 3.379, 0.139], [7.238, 10.649, 2.171], [7.476, 0.124, 7.115]]}}, "run_times": ["melt and quench on the learned potential PET-MAD-S 1.6, 6 runs (99 to 104 atoms): 2,158 to 5,871 s each on 16 vCPUs (AMD EPYC, Intel Xeon).", "r²SCAN+rVV10 relaxation in VASP, 6 runs (99 to 104 atoms): 682 to 3,662 s each on 16 vCPUs (AMD EPYC, Intel Xeon).", "r²SCAN response to a field in VASP, 4 runs (99 to 104 atoms): 2,111 to 3,143 s each on 16 vCPUs (AMD EPYC, Intel Xeon).", "r²SCAN+rVV10 force constants in VASP, 4 runs (99 to 104 atoms): 1,491 to 5,190 s each on 16 vCPUs (AMD EPYC, Intel Xeon).", "r²SCAN+rVV10 elastic constants in VASP, 6 runs (99 to 104 atoms): 2,130 to 9,014 s each on 16 vCPUs (AMD EPYC, Intel Xeon).", "HSE06 levels in VASP, 4 runs (99 to 104 atoms): 278 to 411 s each on 16 vCPUs (AMD EPYC, Intel Xeon).", "r²SCAN optical spectrum in VASP, 4 runs (99 to 104 atoms): 1,208 to 1,526 s each on 16 vCPUs (AMD EPYC, Intel Xeon)."]}